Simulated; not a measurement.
{"formula": "V3Si2O8", "space_group": "Pc", "property": "magnetic ordering temperature, exchange couplings and magnons", "method": {"name": "r²SCAN+U (U = 1 eV on V) fit to collinear orders' energies, with a classical Monte Carlo", "program": "The DFT code and UppASD 6.0.2", "known_error": "On oxides and fluorides with a U it was mostly too low, and came within a quarter of the measured ordering temperature for 7 of 9 in our first test but only 1 of 11 in a second, where it gave 0.1 to 2 times the measured one, and it was far too high for a ferromagnetic iodide."}, "notes": ["The couplings are from the energies of collinear orders, with the relaxed crystal held. 102 runs were made, in cells of up to 52 atoms. The k-meshes have 36 to 80 points.", "The Curie–Weiss temperature is much rougher than an ordering temperature, and can have the wrong sign where couplings compete.", "With a U the couplings and magnons may still be too strong. Classical spins order too low, which can hide that in the temperature.", "An element's sites are numbered as they come in the structure.", "The remaining notes are on the crystal's structure and ground state.", "In our tests on oxides, the gap in r²SCAN with a U missed measured ones by 0.5 eV on average, and was about as often too wide as too narrow.", "r²SCAN+U can choose the wrong magnetic order, or give one to a crystal that really has none.", "With a U, an order of the d orbitals can distort a crystal far more than it really does."], "caution": "Some of these results are doubtful; see the notes after them.", "values": {"neel_temperature_K": null}, "structure": {"cell": {"a": 6.258, "b": 8.033, "c": 5.877, "beta": 117.11}, "sites": [["V", "2a", 0, 0.0003, 0], ["V", "2a", 0.2698, 0.2537, 0.3781], ["V", "2a", 0.5235, 0.4975, 0.2573], ["Si", "2a", 0.012, 0.3614, 0.7508], ["Si", "2a", 0.5136, 0.135, 0.0011], ["O", "2a", 0.0246, 0.2456, 0.5284], ["O", "2a", 0.0277, 0.2455, 0.9855], ["O", "2a", 0.2493, 0.4912, 0.867], ["O", "2a", 0.275, 0.0038, 0.8875], ["O", "2a", 0.5043, 0.2501, 0.7708], ["O", "2a", 0.5088, 0.2478, 0.228], ["O", "2a", 0.7586, 0.022, 0.1228], ["O", "2a", 0.7694, 0.4737, 0.6337]], "relaxed_in": "r²SCAN+U (U = 1 eV on V)", "starting_structure": "a calculated one from the Alexandria database"}, "ground_state": {"method": "r²SCAN+U", "program": "dft", "energy_above_hull_meV_per_atom": 26, "magnetic_order": "antiferromagnetic"}, "notes_on_the_results": {"notes": ["The fit is too poor for any of the figures below to be given as a value. Such a misfit comes from couplings of more than two spins, from orbitals that are filled differently in different orders, or from longer couplings than could be fitted.", "They are fitted to E = −Σ J e·e over pairs of unit vectors, so a positive J favours parallel spins. There are 7 couplings, out to 4.8 Å, which take in those of longer bonds. Of the couplings, 2 are too small to tell from none, and taken as none. The fit misses the energies by 11 meV per spin, where those energies span 130 meV per spin. The spins are V2 3.0, V1 2.0 and V3 2.0 μB, by the orders' net moments.", "The chief couplings in meV, each with the first atom's number of such neighbours and how their spins lie: V2–V3 +24.2 (1 at 2.81 Å, parallel), −28.7 (1 at 2.87 Å, opposed); V2–V1 −35.3 (1 at 2.92 Å, opposed); V1–V1 −45.4 (2 at 2.94 Å, opposed); V3–V3 −68.2 (2 at 2.94 Å, opposed).", "All of one atom's couplings add up to: V2 +88.3, V1 +126, V3 +189 meV. In such a sum each counts as positive where it favours this order. In the model, parallel spins lie 118 meV per spin above this order, with the structure held.", "In the model this order is stable against every small turn, so no spiral, canting or other order lies lower.", "In a classical Monte Carlo (UppASD) it orders at 167 K, against 606 K in mean field. In one direction its order has next to no stiffness, since its layers or chains are hardly coupled or since couplings cancel, and a lone layer or chain of such spins never quite orders. So the Monte Carlo's figure is only an estimate: the temperature at which the order spreads across the finite sample that was simulated, or across one of its layers. Whether and where the real crystal orders would depend on its anisotropy and on quantum fluctuations, which are left out. The Curie–Weiss temperature is −316 K.", "Magnons, by UppASD's linear spin-wave theory without anisotropy: their band is 190 meV wide, and long waves travel at 30 km/s in the fastest direction. The long waves' speed in the slowest direction couldn't be settled.", "With the same couplings, quantum spins that all had one S would have mean-field and Curie–Weiss temperatures (S + 1)/S times as large as these classical ones. But the model's moments differ in size, and if the real spins do too, no such factor holds.", "The remaining notes are on the crystal's structure and ground state.", "The crystal's relaxation began in space group Cmce with 26 atoms in the primitive cell, and didn't keep that symmetry."]}, "run_times": {"this_property": ["r²SCAN+U single point, 102 runs (spin-polarised): from 26 s (26 atoms, 80 k-points) to 3.2 min (52 atoms, 45 k-points) on 16 vCPUs, summing to 2.2 h.", "UppASD, classical Heisenberg Monte Carlo temperature scan with the model's ground state and spin waves (6 spins and 10 couplings per cell, supercells of some thousands of spins): 51 s on 16 vCPUs (AMD EPYC).", "Together these used 36 vCPU-hours."]}}